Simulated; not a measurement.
{"formula": "RhPdAl", "space_group": "I4mm", "property": "electric field gradients and quadrupole couplings", "method": {"name": "r²SCAN", "program": "our DFT code", "known_error": "In our tests on 74 crystals, 83 quadrupole couplings of various elements lay typically 10% from the measured ones, and within 25% four times in five, though small ones can be far off."}, "notes": ["The gradients are for atoms at rest. Vzz is the tensor's principal value of largest size. A coupling is the size of eQVzz/h, for the isotope's tabulated quadrupole moment Q (Stone, IAEA, INDC(NDS)-0833, 2021).", "The gradient at Pd is what is left of large parts that cancel. In our repeats of gradients over 0.3 × 10²¹ V/m² that passed our other checks, our DFT code's and VASP's sizes differed by over a quarter at 3 of 36 sites of Pd and 12 of 55 of Pt."], "caution": "Some of these results are doubtful; see the notes after them.", "values": {"sites": {"Rh": {"Vzz_1e21_V_per_m2": 2.45, "asymmetry": 0.0}, "Pd": {"Vzz_1e21_V_per_m2": -0.61, "asymmetry": 0.0, "isotope": "105Pd", "quadrupole_coupling_size_MHz": 9.8, "highest_NQR_line_MHz": 2.94}, "Al": {"Vzz_1e21_V_per_m2": -0.09, "asymmetry": 0.0, "Vzz_axis": "along c", "isotope": "27Al", "quadrupole_coupling_size_MHz": 0.303, "highest_NQR_line_MHz": 0.091}}}, "structure": {"cell": {"a": 2.887, "c": 10.035}, "sites": [["Rh", "2a", 0, 0, 0], ["Pd", "2a", 0, 0, 0.303], ["Al", "2a", 0, 0, 0.6441]], "relaxed_in": "r²SCAN", "starting_structure": "a calculated one from the Alexandria database"}, "ground_state": {"method": "r²SCAN", "program": "our DFT code", "energy_above_hull_meV_per_atom": 84, "magnetic_order": "none"}, "notes_on_the_results": {"notes": ["By Löwdin's projections, Al's p orbital along the axis of Vzz holds 0.77 electrons, and the two across it 0.69 each on average. These counts move charge from anions to cations, so they compare only between sites with like neighbours, and to about 0.03 electron. In our tests an imbalance of under 0.2 electron followed the gradient poorly.", "At Rh and Pd, a coarser mesh of k-points may change the gradient by up to a quarter, or by 0.04 × 10²¹ V/m² where it is small."]}, "run_times": {"this_property": ["Our DFT code, r²SCAN single point with electric field gradients (3 atoms, 24,696 k-points): 14 s on 16 vCPUs (AMD EPYC).", "Our DFT code, r²SCAN single point with electric field gradients (3 atoms, 9,216 k-points): 28 s on 4 vCPUs (AMD EPYC).", "Our DFT code, r²SCAN single point (3 atoms, 6,561 k-points): 21 s on 4 vCPUs (Intel Xeon).", "Together these used 7.0 vCPU-minutes."]}}